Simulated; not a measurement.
{"formula": "CaAu2Sb2", "space_group": "P2_1/m", "property": "electric field gradients and quadrupole couplings", "method": {"name": "r²SCAN+rVV10", "program": "dft", "known_error": "These runs use's own PAW data, which differ from the ground state's."}, "notes": ["The gradients are for atoms at rest. Vzz is the tensor's principal value of largest size. A coupling is the size of eQVzz/h, for the isotope's tabulated quadrupole moment Q (Stone, IAEA, INDC(NDS)-0833, 2021). A site's number counts its element's sites in the structure's order.", "Spin–orbit coupling is left out, which can move the gradients at and beside Au and Sb. In our tests it moved some heavy elements' by next to nothing, and Bi's in Bi₂Se₃ by over half."], "caution": "Some of these results are doubtful; see the notes after them.", "structure": {"cell": {"a": 4.708, "b": 4.577, "c": 11.552, "beta": 92.3}, "sites": [["Ca", "2e", 0.2367, 0.25, 0.2661], ["Au", "2e", 0.443, 0.25, 0.8417], ["Au", "2e", 0.654, 0.25, 0.4692], ["Sb", "2e", 0.181, 0.25, 0.6344], ["Sb", "2e", 0.8, 0.25, 0.0251]], "relaxed_in": "r²SCAN+rVV10", "starting_structure": "a calculated one from the Alexandria database"}, "values": {"sites": {"Ca": {"Vzz_1e21_V_per_m2": -0.75, "asymmetry": 0.97, "isotope": "43Ca", "quadrupole_coupling_size_MHz": 0.737, "highest_NQR_line_MHz": 0.142}, "Au1": {"Vzz_1e21_V_per_m2": -36.5, "asymmetry": 0.22, "Vzz_axis": "towards a neighbouring Sb", "isotope": "197Au", "quadrupole_coupling_size_MHz": 482, "highest_NQR_line_MHz": 243}, "Au2": {"Vzz_1e21_V_per_m2": 28.3, "asymmetry": 0.51, "Vzz_axis": "towards a neighbouring Ca", "isotope": "197Au", "quadrupole_coupling_size_MHz": 375, "highest_NQR_line_MHz": 195}, "Sb1": {"Vzz_1e21_V_per_m2": -7.48, "asymmetry": 0.71, "isotope": "121Sb", "quadrupole_coupling_size_MHz": 98.3, "highest_NQR_line_MHz": 27.3}, "Sb2": {"Vzz_1e21_V_per_m2": -23.2, "asymmetry": 0.36, "isotope": "121Sb", "quadrupole_coupling_size_MHz": 305, "highest_NQR_line_MHz": 89.2}}}, "ground_state": {"method": "r²SCAN+rVV10", "program": "dft", "energy_above_hull_meV_per_atom": 62, "magnetic_order": "none"}, "notes_on_the_results": {"notes": ["By Löwdin's projections in the DFT code, Au1's d orbitals hold 9.67 electrons, and dxy + dx²−y² − (dxz + dyz)/2 − dz² is +0.11, with z along the axis of Vzz; Au2's d orbitals hold 9.69 electrons, and dxy + dx²−y² − (dxz + dyz)/2 − dz² is −0.05, with z along the axis of Vzz. These counts move charge from anions to cations, so they compare only between sites with like neighbours, and to about 0.03 electron. A positive imbalance makes Vzz more positive, but uneven p orbitals, which aren't counted, often outweigh it.", "The gradient at Au1 and Au2 is less sure than the known error says. Those of linear gold(I) were 11 to 38% too small, and those of square-planar gold(III) up to 1.9 mm/s off, most of all where the measured one is near zero.", "At Ca, Sb1 and Sb2, a coarser mesh of k-points may change the gradient by up to a quarter, or by 0.04 × 10²¹ V/m² where it is small.", "Where the asymmetry is near 1, Vzz's sign and axis say little."]}, "run_times": {"this_property": ["r²SCAN+rVV10 single point with electric field gradients (10 atoms, 1,620 k-points): 73 s on 16 vCPUs (Intel Xeon).", "r²SCAN+rVV10 single point with electric field gradients on a coarser k-mesh as a check (10 atoms, 756 k-points): 67 s on 4 vCPUs (Intel Xeon).", "r²SCAN+rVV10 single point (10 atoms, 384 k-points): 22 s on 16 vCPUs (AMD EPYC).", "Together these used 30 vCPU-minutes."]}}